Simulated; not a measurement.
{"material": "amorphous Nb₆₁La₃₉ oxide", "family": "optical oxide films and glasses", "design": {"base": "La", "second": "Nb", "second_percent": 61, "third": null, "third_percent": 0, "fourth": null, "fourth_percent": 0}, "nominal_atomic_percent": {"La": 12.54, "Nb": 19.61, "O": 67.85}, "method": "One cell of this glass, which learned potentials quenched from the melt and DFT then relaxed. One cell's values scatter about the glass's. Springs kept the hot anions from pairing. So fast a quench leaves more disorder than a real glass has, and the composition may really crystallise or unmix. VASP then calculated the cells in r²SCAN+rVV10 at one k-point, without spin. A cell counts as relaxed if no force is over 0.15 eV/Å. A learned potential proposes how the ions follow a strain or a field, and directions in which it slides are pinned. That can leave one cell's modulus a fifth too high. The moduli are Voigt's averages, an upper bound. Neighbours are counted within 1.32 times the cation's usual distance to its three nearest anions, and their means are over the cations. The mean bond length averages each kind of bond's median. The formation energy is from the elements' crystals and molecules, whose runs had their own cutoff and k-meshes, with no correction. The electrons' responses are plain r²SCAN's. The spectrum is of independent electrons on a finer mesh, with the empty bands raised by HSE06's shift. Tauc's line is fitted where α is 30,000 to 200,000 per cm, and no gap is given where it ends well below the cells' lowest transitions. The index is at 633 nm, from ε∞ in a finite field, with that spectrum's dispersion.", "check_against_measurements": {"summary": "Against measurements on dense films and bulk glasses of oxides and oxynitrides, this method's mean error, and its root-mean-square error in a change, were: density 1% low and 5% (45 cases); Young's modulus 18% low and 21% (29 cases); index 1% high and 3% (34 cases); dielectric constant κ 3% low and 37% (76 cases); Tauc gap 13% low and 23% (31 cases, and 1 with no value). Over amorphous materials of all sorts, they were 1% high and 2% for 50 bond lengths, and 1% high and 13% for 53 coordination numbers. No formation energy or thermal conductivity was compared.", "properties": {"density": {"bar": "met", "least_change_taken_as_resolved": "12%"}, "Young's modulus": {"bar": "missed, with an error in a change of 21% (23% among films), against a bar of 11% and 64% for predicting no change", "least_change_taken_as_resolved": "26%"}, "refractive index": {"bar": "missed, with an error in a change of 4.1% among films, against a bar of 3.5% and 19% for predicting no change", "least_change_taken_as_resolved": "7%"}, "dielectric constant κ": {"bar": "missed, with an error in a change of 37% (45% among films), against a bar of 15% and 90% for predicting no change", "least_change_taken_as_resolved": "57%"}, "Tauc gap": {"bar": "missed, with an error in a change of 23%, against a bar of 9% and 39% for predicting no change", "least_change_taken_as_resolved": "26%"}, "mean bond length": {"bar": "missed, with an error in a change of 2.7% among films, against a bar of 2% and 22% for predicting no change", "least_change_taken_as_resolved": "4%"}, "mean coordination number": {"bar": "missed, with an error in a change of 13% (15% among films), against a bar of 10% and 69% for predicting no change", "least_change_taken_as_resolved": "17%"}}}, "known_limit": "In the comparison with measurements, five of nine films with much La or Zr had a calculated κ of 1.6 to 1.8 times the measured one, though two of LaLuO₃ had a third too little. So a rise in κ that comes from adding either may not be real.", "atoms_in_the_cell": {"La": 12, "Nb": 20, "O": 68}, "density_g_per_cm3": 5.223, "mean_coordination": 6.281, "mean_bond_length_angstrom": 2.197, "formation_energy_ev_per_atom": -3.217, "failures": ["It gave no elastic constants. They came out unstable, which this method's noise can cause."], "structure_from_the_learned_potential": {"cubic_cell_side_angstrom": 11.4, "positions_angstrom": {"La": [[5.228, 1.699, 9.477], [0.781, 5.197, 6.844], [9.708, 10.294, 2.167], [3.717, 6.197, 1.572], [10.443, 6.567, 3.018], [0.033, 1.536, 0.541], [3.83, 10.187, 0.203], [7.191, 8.18, 4.572], [5.846, 5.744, 7.915], [2.526, 11.378, 6.4], [0.003, 10.368, 9.402], [6.603, 2.479, 5.69]], "Nb": [[6.418, 4.706, 11.396], [5.813, 11.265, 3.621], [10.461, 1.698, 6.683], [10.851, 8.697, 6.378], [1.962, 3.975, 3.339], [2.18, 0.497, 3.062], [8.195, 0.687, 8.612], [6.914, 7.701, 1.12], [9.062, 7.526, 9.438], [2.997, 8.138, 7.367], [9.061, 5.043, 5.775], [3.443, 8.89, 3.694], [0.704, 7.927, 0.199], [1.965, 2.314, 8.895], [9.964, 2.917, 3.458], [3.629, 2.538, 0.993], [4.056, 5.452, 5.257], [6.164, 9.306, 8.396], [9.62, 4.806, 0.221], [7.292, 1.5, 1.07]], "O": [[6.056, 4.12, 9.665], [0.468, 0.114, 2.488], [10.033, 6.326, 6.75], [3.245, 2.646, 10.433], [10.697, 4.63, 4.64], [10.755, 6.218, 0.603], [1.054, 7.672, 6.61], [7.864, 10.293, 8.835], [6.483, 1.556, 2.857], [4.052, 11.045, 2.58], [7.692, 11.18, 1.13], [4.651, 7.946, 8.399], [2.484, 0.946, 0.962], [10.958, 8.012, 10.034], [1.979, 1.305, 4.683], [2.177, 4.328, 5.208], [5.595, 6.434, 11.268], [2.087, 6.782, 0.018], [7.86, 5.858, 0.738], [3.44, 1.649, 7.92], [11.387, 8.441, 1.88], [8.329, 8.252, 2.311], [3.551, 9.151, 5.999], [6.246, 9.609, 6.676], [3.221, 8.563, 1.88], [9.251, 1.706, 2.157], [9.755, 4.383, 2.14], [0.909, 1.559, 7.33], [3.174, 7.16, 4.221], [5.095, 10.572, 9.347], [2.516, 4.022, 1.234], [8.434, 6.17, 4.462], [3.975, 4.76, 3.508], [0.092, 10.41, 6.57], [1.374, 4.022, 8.696], [6.67, 1.561, 7.794], [10.215, 3.481, 6.946], [9.135, 5.713, 9.78], [5.908, 7.085, 2.533], [10.423, 10.973, 0.053], [4.877, 4.076, 6.233], [7.322, 7.594, 8.455], [5.829, 9.091, 0.57], [2.124, 10.186, 4.139], [8.332, 8.229, 10.906], [7.495, 10.554, 3.921], [7.546, 4.545, 6.788], [7.848, 3.379, 0.44], [2.192, 9.496, 8.315], [3.152, 6.149, 7.006], [5.257, 9.31, 3.94], [10.068, 0.935, 8.658], [7.574, 1.294, 10.284], [5.168, 0.576, 5.156], [3.3, 2.305, 2.88], [9.806, 8.747, 7.93], [10.623, 1.651, 4.808], [5.343, 1.462, 0.484], [0.507, 2.856, 2.79], [5.512, 6.589, 5.624], [8.688, 1.005, 6.594], [1.153, 1.004, 9.944], [9.988, 8.567, 4.751], [5.109, 4.018, 1.094], [10.564, 3.459, 10.905], [1.581, 9.521, 11.091], [1.35, 5.614, 2.873], [8.463, 3.331, 4.535]]}}, "structure_relaxed_by_dft": {"cubic_cell_side_angstrom": 11.362, "positions_angstrom": {"La": [[5.294, 1.674, 9.451], [0.761, 5.14, 6.899], [9.697, 10.253, 2.246], [3.697, 6.169, 1.568], [10.407, 6.525, 3.03], [0.044, 1.53, 0.537], [3.795, 10.168, 0.172], [7.163, 8.132, 4.581], [5.705, 5.742, 7.956], [2.647, 0.061, 6.372], [11.357, 10.32, 9.4], [6.447, 2.554, 5.664]], "Nb": [[6.389, 4.686, 11.346], [5.798, 11.234, 3.63], [10.489, 1.497, 6.581], [10.877, 8.917, 6.249], [1.937, 3.931, 3.328], [2.153, 0.512, 3.061], [8.259, 0.682, 8.605], [6.91, 7.683, 1.071], [9.041, 7.4, 9.256], [2.961, 8.17, 7.332], [9.009, 4.942, 5.893], [3.426, 8.892, 3.656], [0.663, 7.834, 0.168], [2.004, 2.313, 8.862], [9.875, 2.946, 3.46], [3.656, 2.523, 0.988], [3.987, 5.478, 5.242], [6.183, 9.291, 8.375], [9.561, 4.773, 0.186], [7.331, 1.448, 1.054]], "O": [[5.991, 4.066, 9.625], [0.448, 0.098, 2.499], [9.918, 6.09, 7.054], [3.295, 2.612, 10.428], [10.634, 4.578, 4.661], [10.685, 6.203, 0.576], [0.988, 7.744, 6.506], [7.89, 10.245, 8.833], [6.447, 1.532, 2.858], [4.008, 10.98, 2.617], [7.654, 11.075, 1.166], [4.604, 7.984, 8.37], [2.475, 0.93, 0.989], [10.898, 7.922, 9.914], [1.945, 1.357, 4.681], [2.132, 4.364, 5.19], [5.567, 6.401, 11.15], [2.052, 6.701, 11.351], [7.809, 5.837, 0.758], [3.519, 1.678, 7.906], [0.008, 8.388, 1.863], [8.312, 8.226, 2.27], [3.559, 9.149, 5.961], [6.233, 9.628, 6.663], [3.199, 8.539, 1.843], [9.178, 1.704, 2.121], [9.676, 4.385, 2.144], [0.985, 1.664, 7.3], [3.158, 7.148, 4.192], [5.092, 10.571, 9.3], [2.527, 4.006, 1.25], [8.473, 6.18, 4.606], [3.97, 4.732, 3.522], [0.056, 10.684, 6.482], [1.504, 4.066, 8.746], [6.819, 1.665, 7.772], [10.127, 3.293, 6.861], [9.004, 5.604, 9.751], [5.89, 7.056, 2.481], [10.402, 10.915, 0.085], [4.771, 4.097, 6.275], [7.3, 7.538, 8.279], [5.799, 9.05, 0.491], [2.096, 10.167, 4.153], [8.261, 8.083, 10.713], [7.473, 10.516, 3.94], [7.427, 4.513, 6.803], [7.838, 3.375, 0.398], [2.13, 9.576, 8.205], [3.069, 6.195, 6.998], [5.245, 9.267, 3.911], [10.1, 0.98, 8.704], [7.596, 1.241, 10.322], [5.11, 0.573, 5.172], [3.287, 2.292, 2.886], [9.814, 8.739, 7.746], [10.524, 1.585, 4.703], [5.341, 1.418, 0.497], [0.478, 2.835, 2.76], [5.472, 6.581, 5.621], [8.783, 0.698, 6.603], [1.212, 0.985, 9.914], [9.987, 8.631, 4.654], [5.115, 4.0, 1.129], [10.567, 3.45, 10.868], [1.567, 9.428, 11.003], [1.326, 5.58, 2.852], [8.358, 3.298, 4.53]]}}, "run_times": ["melt and quench on the learned potential PET-MAD-S 1.6 (with VASP's single points, to correct its pressure), 6 runs (99 to 100 atoms): 5,587 to 9,796 s each on 4 vCPUs (AMD EPYC, Intel Xeon).", "r²SCAN+rVV10 relaxation in VASP, 6 runs (99 to 100 atoms): 637 to 4,315 s each on 16 vCPUs (AMD EPYC, Intel Xeon).", "r²SCAN response to a field in VASP, 4 runs (99 to 100 atoms): 3,498 to 4,949 s each on 16 vCPUs (AMD EPYC, Intel Xeon).", "r²SCAN+rVV10 force constants in VASP, 4 runs (99 to 100 atoms): 745 to 1,471 s each on 16 vCPUs (AMD EPYC, Intel Xeon).", "r²SCAN+rVV10 elastic constants in VASP, 5 runs (99 to 100 atoms): 1,238 to 2,476 s each on 16 vCPUs (AMD EPYC, Intel Xeon).", "HSE06 levels in VASP, 4 runs (99 to 100 atoms): 353 to 818 s each on 16 vCPUs (AMD EPYC, Intel Xeon).", "r²SCAN optical spectrum in VASP, 4 runs (99 to 100 atoms): 735 to 1,307 s each on 16 vCPUs (AMD EPYC, Intel Xeon).", "r²SCAN response to a field in VASP (again, by damped steps, as the Born charges had missed their sum rule), 2 runs (99 to 100 atoms): 4,819 to 6,274 s each on 16 vCPUs (AMD EPYC).", "r²SCAN+rVV10 elastic constants in VASP, with no result: 1,721 s on 16 vCPUs (AMD EPYC)."]}